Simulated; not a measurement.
{"formula": "BaTa2S6", "space_group": "C2/m", "property": "relaxed structure and formation energy", "method": {"name": "r²SCAN+rVV10", "program": "dft"}, "notes": ["A learned potential took the relaxation's first steps, and DFT finished it. No distortion of lower symmetry was looked for, except any that an order of spins or orbitals brings, so the crystal may be unstable against one.", "The values with spin–orbit coupling rest on a further run, with no atom moved. All the others leave it out.", "The hull is built from a list of measured and predicted phases of these elements, in the same method. Most of those were relaxed by a learned potential and then loosely by DFT, which in a few left the potential's cell as it was.", "In our tests the cohesive energies of 22 transition metals missed by 0.4 eV per atom on average, and a compound carries its elements' errors in proportion.", "A label such as S1 counts that element's sites, in the structure's order.", "The formation energy is relative to bcc Ba, bcc Ta and orthorhombic S₈.", "Our list of phases has no other structure of this formula, so none was compared.", "The gap in r²SCAN+rVV10 is typically 20 to 30% too narrow, by our tests."], "structure": {"cell": {"a": 11.605, "b": 4.714, "c": 9.308, "beta": 110.54}, "sites": [["Ba", "2a", 0, 0, 0], ["Ta", "4i", 0.1742, 0, 0.6173], ["S", "4i", -0.0038, 0, 0.6685], ["S", "4i", 0.3126, 0, 0.451], ["S", "4i", 0.3105, 0, 0.861]], "relaxed_in": "r²SCAN+rVV10", "before_relaxation": {"source": "a calculated one from the Alexandria database", "space_group": "C2/m", "cell": {"a": 11.941, "b": 4.745, "c": 9.483, "beta": 112.39}, "sites": [["Ba", "2a", 0, 0, 0], ["Ta", "4i", 0.1739, 0, 0.6139], ["S", "4i", 0.0023, 0, 0.6688], ["S", "4i", 0.3075, 0, 0.4508], ["S", "4i", 0.3141, 0, 0.8577]]}}, "values": {"formation_energy_eV_per_atom": -1.318, "energy_above_hull_meV_per_atom": 123, "cohesive_energy_eV_per_atom": 5.47, "band_gap_eV": 1.44, "gap_is_direct": false, "least_direct_gap_eV": 1.53, "density_g_per_cm3": 4.82, "volume_Å3_per_atom": 26.49, "magnetic_order": "none", "formation_energy_with_spin_orbit_eV_per_atom": -1.315, "band_gap_with_spin_orbit_eV": 1.44, "least_direct_gap_with_spin_orbit_eV": 1.52, "dimensions_of_bonding": 3, "is_polar": false, "nearest_neighbours_Å": {"Ta–S": 2.26, "Ba–S": 3.07}, "neighbours": {"Ba": "6 S (2 at 3.07 and 4 at 3.17 Å) [BaS₆ octahedron, angles 80 to 100°]", "Ta": "6 S at 2.26 to 2.70 Å [TaS₆ octahedron, uneven bonds, angles 75 to 104°]", "S1": "2 Ta at 2.28 and 2.70 Å (101° apart) and 1 Ba at 3.07 Å", "S2": "3 Ta (2 at 2.46 and 1 at 2.59 Å)", "S3": "1 Ta at 2.26 Å and 2 Ba at 3.17 Å"}, "shortest_distances_of_other_pairs_Å": {"Ta–Ta": 3.86}, "lowest_mixture_of_other_formulas": [{"formula": "Ba5Ta4S15", "space_group": "C2/m", "share_of_atoms": 0.533, "formation_energy_eV_per_atom": -1.766, "structure_is_from": "our own calculations"}, {"formula": "TaS3", "space_group": "P2_1/m", "share_of_atoms": 0.267, "formation_energy_eV_per_atom": -0.964, "structure_is_from": "the Materials Project"}, {"formula": "TaS2", "space_group": "P6_3/mmc", "share_of_atoms": 0.2, "formation_energy_eV_per_atom": -1.209, "structure_is_from": "the Materials Project"}], "energy_above_that_mixture_meV_per_atom": 123}, "notes_on_the_results": {"notes": ["Through its 6 S, Ba shares edges with 2 Ba, and corners with 8 Ta. Through its 6 S, Ta shares edges with 3 Ta, and corners with 4 Ba and 2 Ta (Ta–S–Ta 147°).", "No moments survive from a start with parallel spins.", "The band gap is indirect, from Γ to a point near k = (0.8, 0, −0.7). The least direct gap lies at Γ. Here k is in the reciprocal axes of the conventional cell."], "on_the_method": {"known_error": "On compounds with a large volume per atom in our tests, it missed measured formation enthalpies by 0.06 eV per atom and volumes by 1.7% on average. Its competing phases and elements may have used any of our builds. Put on one zero, their energies agreed within 0.13 meV per atom in nine of ten, but about one magnetic run in fifty ended in another state."}}, "run_times": {"relaxation_and_ground_state": ["The learned potential PET-MAD, first guess at the structure, which DFT may not use (9 atoms): 15 s on 4 vCPUs (AMD EPYC).", "r²SCAN+rVV10 single point, 3 runs (9 atoms): from 6 s (30 k-points) to 13 s (180 k-points) on 4 vCPUs (AMD EPYC), summing to 30 s.", "r²SCAN+rVV10 relaxation (9 atoms, 50 k-points, 7 steps): 8 s on 16 vCPUs (AMD EPYC).", "r²SCAN+rVV10 single point with band energies (9 atoms, 48 k-points, bands at 89 k-points): 7 s on 16 vCPUs (AMD EPYC).", "r²SCAN+rVV10 single point with band energies, 3 runs (9 atoms, 48 k-points): from 8 s (bands at 10 k-points) to 9 s (bands at 21 k-points) on 4 vCPUs (AMD EPYC), summing to 25 s.", "r²SCAN+rVV10+SOC single point with band energies (9 atoms, 30 k-points, bands at 10 k-points): 8 s on 16 vCPUs (AMD EPYC).", "Together these used 11 vCPU-minutes."]}}